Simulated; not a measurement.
{"formula": "YPt", "space_group": "Pnma", "property": "electric field gradients and quadrupole couplings", "method": {"name": "r²SCAN", "program": "dft", "known_error": "In our tests on 74 crystals, 83 quadrupole couplings of various elements lay typically 10% from the measured ones, and within 25% four times in five, though small ones can be far off."}, "notes": ["The gradients are for atoms at rest. Vzz is the tensor's principal value of largest size.", "Spin–orbit coupling is left out, which can move the gradients at and beside Pt. In our tests it moved some heavy elements' by next to nothing, and Bi's in Bi₂Se₃ by over half."], "caution": "Some of these results are doubtful; see the notes after them.", "structure": {"cell": {"a": 7.08, "b": 4.489, "c": 5.554}, "sites": [["Y", "4c", 0.1823, 0.25, 0.1407], ["Pt", "4c", 0.0433, 0.25, 0.6536]], "relaxed_in": "r²SCAN", "starting_structure": "a calculated one from the Materials Project"}, "values": {"sites": {"Y": {"Vzz_1e21_V_per_m2": 3.7, "asymmetry": 0.97}, "Pt": {"Vzz_1e21_V_per_m2": null}}}, "ground_state": {"method": "r²SCAN", "program": "dft", "energy_above_hull_meV_per_atom": 0, "magnetic_order": "none"}, "notes_on_the_results": {"notes": ["In 10²¹ V/m², Vzz comes out as −16.6 (asymmetry 0.84) at Pt. That isn't given as a value, since it's what is left of large parts that cancel, on which our codes have disagreed.", "Where the asymmetry is near 1, Vzz's sign and axis say little."]}, "run_times": {"this_property": ["r²SCAN single point with electric field gradients, 2 runs (8 atoms): 12 s (1,078 k-points) and 23 s (2,268 k-points) on 16 vCPUs (Intel Xeon)."]}}